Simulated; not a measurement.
{"formula": "PtP2", "space_group": "Pa-3", "property": "surface energy and band edges", "of": {"face": "(1 1 1)", "termination": "3 P, with P at 0.73 Å beneath it as cut"}, "method": {"name": "r²SCAN on a slab, with HSE06 for the band edges that are marked so", "program": "dft", "known_error": "In our tests on ten faces, ionisation energies were on average 0.4 eV off in HSE06 and 0.8 in r²SCAN, and up to 1.1 and 1.7 too low (MgO), and seven faces' affinities 0.3 and 0.4 eV off on average, and up to 0.9 and 1.2; the surface energy is untested."}, "notes": ["The band edges given are the crystal's own.", "Broken P–P bonds may be left dangling, and a face that rebonds can have a far lower energy and other band edges.", "The surface stress is rough: in our test on one face of a metal, it went from 0.8 to 1.9 N/m with the mesh and the thickness.", "The cut breaks 10.6 Pt–P (2.40 Å) and 7.0 P–P (2.18 Å) bonds per nm², for the two new faces together.", "The slab is bare and stoichiometric. A learned potential (PET-OMat) chose its cut and starting positions, from which r²SCAN relaxed it, with its middle held. A reconstruction may have been missed.", "The values leave out spin–orbit coupling.", "The remaining notes are on the crystal's structure and ground state.", "The gap in r²SCAN is typically 20 to 30% too narrow, by our tests."], "caution": "Some of these results are doubtful; see the notes after them.", "values": {"surface_energy_J_per_m2": 2.19, "ionisation_energy_eV": 5.7, "electron_affinity_eV": 4.38, "ionisation_energy_hse06_eV": 5.86, "electron_affinity_hse06_eV": 4.17, "work_function_eV": 5.21, "gap_at_face_eV": 0.0, "tensile_surface_stress_averaged_over_directions_N_per_m": 1.6, "outer_atoms_move_out_from_slab_middle_A": {"P": -0.38}}, "structure": {"cell": {"a": 5.725}, "sites": [["Pt", "4a", 0, 0, 0], ["P", "8c", 0.39, 0.39, 0.39]], "relaxed_in": "r²SCAN", "starting_structure": "a measured one from the Crystallography Open Database", "slab": {"atoms": 72, "thickness_A": 19.8, "surface_cell": {"a": 8.1, "b": 8.1, "gamma": 60.0}}}, "ground_state": {"method": "r²SCAN", "program": "dft", "energy_above_hull_meV_per_atom": 0, "magnetic_order": "none"}, "notes_on_the_results": {"notes": ["The face has states of its own at the Fermi level. Moments or a larger reconstruction could open a gap and lower the energy.", "HSE06 was run on a mesh that is coarse for a slab with no gap, so its band edges are less sure.", "Another cut of this face, which the learned potential puts about as low or lower, wasn't calculated to the end or failed a check.", "The remaining notes are on the crystal's structure and ground state.", "Learned potentials relaxed some other structures of this formula and put them higher, and DFT didn't calculate them, so one may still be lower."]}, "run_times": {"this_property": ["The learned potential PET-OMat, first guess at the structure, which DFT may not use (12 atoms): 9 s on 4 vCPUs (Intel Xeon).", "The learned potential PET-OMat, screening and relaxations of candidate slabs, 3 runs (at most 128 atoms): from 1.8 min (1 face) to 4.2 min (8 faces) on 16 vCPUs (AMD EPYC), summing to 8.2 min.", "r²SCAN relaxation in a fixed cell, 7 runs (cell with vacuum): from 14 s (48 atoms, 4 k-points, 6 steps) to 48 s (60 atoms, 12 k-points, 5 steps) on 16 vCPUs (AMD EPYC), summing to 3.0 min.", "r²SCAN single point, 8 runs: from 12 s (12 atoms, 150 k-points) to 83 s (12 atoms, 980 k-points) on 4 vCPUs (AMD EPYC), summing to 4.3 min.", "r²SCAN single point, 11 runs: from 10 s (48 atoms, 9 k-points, cell with vacuum) to 8.9 min (144 atoms, 28 k-points, cell with vacuum) on 16 vCPUs (AMD EPYC), summing to 17 min.", "r²SCAN single point with band energies, 2 runs (cell with vacuum): 67 s (36 atoms, 25 k-points, bands at 28 k-points) and 1.8 min (60 atoms, 20 k-points, bands at 22 k-points) on 16 vCPUs (AMD EPYC).", "r²SCAN single point with band energies, 2 runs (12 atoms, bands at 1 k-point): 8 s (5×5×5 k-mesh) and 8 s (54 k-points) on 4 vCPUs (AMD EPYC).", "HSE06 single point with band energies (12 atoms, 5×5×5 k-mesh, bands at 4 k-points): 19 s on 16 vCPUs (AMD EPYC).", "HSE06 single point, 3 runs (cell with vacuum): from 1.9 min (24 atoms, 9 k-points) to 13 min (48 atoms, 9 k-points) on 16 vCPUs (AMD EPYC), summing to 21 min.", "Together these used 14 vCPU-hours.", "These runs were for 5 cuts of its faces together."]}}